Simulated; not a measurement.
{"property": "how strain changes a hop's barrier", "host": "rock-salt ZrN", "formula": "ZrN", "defect": "Ni on a site of Zr paired with a vacancy of Zr", "symbol": "Ni_Zr–v_Zr", "method": "Plane-wave PAW DFT, in a supercell of 128 sites with 4×4×4 k-points, Methfessel–Paxton smearing of 0.2 eV and the defect's own symmetry, at 0 K and without vibrations, dispersion or spin–orbit coupling. The starts are the lowest form and the highest saddle of the lowest path for long-range travel that a search with elastic bands had found in r²SCAN, without strain and with an older build. That path keeps the vacancy within 4.6 Å of the guest. PBEsol relaxed the atoms to 0.005 eV/Å without strain, and to 0.01 at each strain of the series. The saddle, to twice those forces, came from a minimum-mode search on 2×2×2 k-points that tested its curvature and order once but not its ends, and was mostly followed by relaxations across that mode and our own Newton steps along it. r²SCAN and RPBE each moved the atoms again, without strain. Each method has its own lattice and elastic constants, and its cutoff's middle is 510 eV in PBEsol, 570 eV in r²SCAN and 510 eV in RPBE. Each relaxed cell was searched for lower electronic states of that symmetry. A strained one starts from the unstrained structure and magnetic order, so another form may come lower under strain. Dipoles come from the stress less the perfect supercell's, averaged over the defect's own symmetry.", "known_error": "This kind missed its check against measurements. The main methods missed five measured migration volumes, all small and four of them in metals, by 93% of their mean size on average, and one in its sign. PBEsol came within 15% on average of ten activation volumes of diffusion in Cu, Ag, Au and Al, but those are mostly the vacancy's formation. Five interstitials' anisotropies at rest in bcc metals came within 4% on average, though four were measured only as one range. No compound or saddle's anisotropy was checked. The k-mesh suits the barrier and the migration volume, in which its error mostly cancels, but is coarse for each state's own relaxation volume and dipole. ", "definitions": "Strain and stress are positive in tension. The conventional cell's a lies along x and its b in the plane of x and y, and tensors are listed as xx, yy, zz, yz, xz and xy. The elastic dipole is minus the formation energy's slope in the strain, with the atoms' chemical potentials fixed. The relaxation volume is that energy's slope in the pressure, where 1 Å³ is 6.24 meV/GPa. It's the crystal's change of volume at a fixed number of sites. An atom's listed neighbours are only its nearest, and may leave out bonds that are over about a tenth longer. So these volumes and the series leave out the new site that a vacancy's atom may take elsewhere, which its formation volume and enthalpy would include. The barrier is the saddle's energy over the lowest form's, which needn't lie beside it, and leaves out the defect's formation. The migration dipole is the saddle's less the mean over the lowest form's orientations, and a positive migration volume means that pressure raises the barrier. Under biaxial strain the crystal is a film on the named plane with a free face, and under uniaxial stress a bar along the named direction with free sides, both by linear elasticity. Slopes are for the printed orientation under each equivalent plane or direction. The series takes at each sign the one that lowers the energy most, as if the defect could turn, and does so for the form and the saddle separately, so it gives the easiest copy of this hop, which needn't be enough for long-range travel. The barrier's slopes hold only while a strain splits the lowest form's orientations by less than kT.", "notes": ["Another form lay within 0.15 eV of the lowest, and could fall below it under strain."], "host_crystal": {"space_group": "Fm-3m", "a_b_c_Å": {"PBEsol": [4.552, 4.552, 4.552], "r²SCAN": [4.586, 4.586, 4.586], "RPBE": [4.619, 4.619, 4.619]}, "volume_per_atom_Å3": {"PBEsol": 11.79, "r²SCAN": 12.06, "RPBE": 12.32}, "bulk_modulus_GPa": {"PBEsol": 269, "r²SCAN": 262, "RPBE": 237}, "elastic_constants_in_PBEsol_GPa": {"C11": 582, "C12": 112, "C44": 124}}, "lowest_form": {"structure_in_PBEsol": {"point_group_within_0.04_Å": "m", "in_words": "One Ni has 3 N at 1.96 to 2.05 Å, and lies 0.76 Å from a site of Zr, which in the perfect crystal has 6 neighbours at a mean 2.28 Å. A site of Zr, which in the perfect crystal has 6 neighbours at a mean 2.28 Å, is empty, with 6 N at 2.31 to 2.37 Å from its middle.", "nearest_atoms_Å": ["Ni 0.24 -0.24 -2.12", "N 2.11 0.26 -2.43", "N -0.26 -2.11 -2.43", "N -0.24 0.24 -0.19", "N -0.25 0.25 4.46", "N -2.61 0.24 2.11", "N -0.24 2.61 2.11", "N -0.24 -2.12 2.12", "N 2.12 0.24 2.12"]}, "Bader_charges_and_volumes_in_PBEsol": "Ni +0.37 e and 11.3 Å³; the perfect host's N -1.87 e and 12.0 Å³; the perfect host's Zr +1.87 e and 11.6 Å³", "elastic_dipole_eV": {"PBEsol": [-4.7, -4.7, -10.1, -1.4, 1.4, -1.7], "r²SCAN": [-4.0, -4.0, -10.7, -1.4, 1.4, -1.5], "RPBE": [-3.5, -3.5, -8.9, -1.3, 1.3, -1.5]}, "relaxation_volume_Å3": {"PBEsol": -3.9, "r²SCAN": -3.8, "RPBE": -3.6}}, "saddle": {"structure_in_PBEsol": {"point_group_within_0.04_Å": "1", "in_words": "One Ni has 3 N at 1.95 to 2.02 Å, and lies 0.80 Å from a site of Zr, which in the perfect crystal has 6 neighbours at a mean 2.28 Å. One Zr lies between the sites, with 3 N at 1.97 to 2.10 Å. A site of Zr, which in the perfect crystal has 6 neighbours at a mean 2.28 Å, is empty, with 5 N at 2.22 to 2.36 Å and 1 N at 2.53 Å from its middle. A site of Zr, which in the perfect crystal has 6 neighbours at a mean 2.28 Å, is empty, with 5 N at 2.28 to 2.36 Å and 1 N at 2.52 Å from its middle. The host's other largest moves are N by 0.41 Å.", "nearest_atoms_Å": ["Ni -0.48 -1.92 1.28", "Zr -0.16 0.22 -0.54", "N -0.83 -1.41 3.12", "N -0.82 -3.77 0.75", "N -1.05 1.11 0.98", "N 1.35 -1.36 0.61", "N 1.54 0.83 -1.60", "N -0.80 -1.47 -1.60", "N -0.81 3.13 -1.49", "N -3.10 0.85 -1.49", "N -0.81 0.84 -3.83", "N 1.45 3.20 0.77", "N 3.80 0.86 0.76", "N 1.45 0.85 3.12"]}, "Bader_charges_and_volumes_in_PBEsol": "Ni +0.28 e and 11.3 Å³; Zr +2.06 e and 12.8 Å³", "elastic_dipole_eV": {"PBEsol": [-0.2, 2.3, 3.7, 4.2, -6.1, -2.9], "r²SCAN": [0.4, 2.2, 3.3, 4.5, -6.0, -2.9], "RPBE": [1.4, 3.4, 4.0, 3.9, -5.4, -2.9]}, "relaxation_volume_Å3": {"PBEsol": 1.2, "r²SCAN": 1.2, "RPBE": 2.0}}, "hop": {"largest_moves_between_its_ends": "Ni by (-1.3, -1.3, 0.5) Å and Zr by (0.9, -0.8, 1.3) Å", "barrier_eV": {"PBEsol": 2.72, "r²SCAN": 2.63, "RPBE": 2.44}, "migration_dipole_eV": {"PBEsol": [6.3, 8.8, 10.2, 4.2, -6.1, -2.9], "r²SCAN": [6.7, 8.5, 9.5, 4.5, -6.0, -2.9], "RPBE": [6.7, 8.7, 9.3, 3.9, -5.4, -2.9]}, "migration_volume_Å3": {"PBEsol": 5.0, "r²SCAN": 5.0, "RPBE": 5.6}, "slopes_of_the_barrier": {"meV_per_%_of_biaxial_strain": {"(0 0 1)": {"PBEsol": -111, "r²SCAN": -111, "RPBE": -113}, "(0 1 0)": {"PBEsol": -131, "r²SCAN": -126, "RPBE": -123}, "(1 0 0)": {"PBEsol": -166, "r²SCAN": -152, "RPBE": -151}}, "meV_per_%_of_strain_under_uniaxial_stress": {"[1 0 0]": {"PBEsol": -32, "r²SCAN": -35, "RPBE": -35}, "[0 1 0]": {"PBEsol": -61, "r²SCAN": -56, "RPBE": -58}, "[0 0 1]": {"PBEsol": -78, "r²SCAN": -69, "RPBE": -66}}}, "classical_rates_with_an_assumed_prefactor_of_1e13_per_s": {"at_400_°C": {"log10_of_hops_per_s": {"PBEsol": -7.3, "r²SCAN": -6.7, "RPBE": -5.2}, "factor_at_1_GPa_of_pressure": {"PBEsol": 0.58, "r²SCAN": 0.58, "RPBE": 0.55}, "range_of_the_methods_in_decades": 2.1}}}, "agreement_of_the_methods": "Each of the defect's volumes and slopes has 3 methods. Of the 9 that aren't close to zero, they agree on every sign, and their range is a median 9% of the largest size.", "series_in_PBEsol": {"hydrostatic_pressure": {"volume_change_%": [-1.5, 0.0, 1.5], "pressure_GPa": [4.17, 0.0, -3.89], "lowest_form": {"mean_distance_from_Ni_to_its_3_nearest_N_Å": [1.985, 1.989, 1.993], "mean_distance_from_an_empty_site_of_Zr_to_its_neighbours_Å": [2.332, 2.351, 2.371]}, "saddle": {"mean_distance_from_Ni_to_its_3_nearest_N_Å": [1.971, 1.974, 1.978], "mean_distance_from_an_empty_site_of_Zr_to_its_neighbours_less_any_that_has_left_its_site_Å": [2.338, 2.353, 2.37]}, "barrier_eV": [2.844, 2.717, 2.591]}, "biaxial_strain_on_(0 0 1)_unless_another_is_named": {"strain_%": [-2.0, -1.0, 0.0, 1.0, 2.0], "stress_GPa": [-14.84, -6.95, 0.0, 6.1, 11.43], "volume_change_per_unit_strain": 1.61, "lowest_form": {"plane": ["(0 1 0)", "(0 1 0)", null, "(0 0 1)", "(0 0 1)"], "mean_distance_from_Ni_to_its_3_nearest_N_Å": [1.993, 1.99, 1.989, 2.002, 2.019], "mean_distance_from_an_empty_site_of_Zr_to_its_neighbours_Å": [2.317, 2.334, 2.351, 2.377, 2.403]}, "saddle": {"plane": ["(0 0 1)", "(0 0 1)", null, "(1 0 0)", "(1 0 0)"], "mean_distance_from_Ni_to_its_3_nearest_N_Å": [1.987, 1.975, 1.974, 1.985, 1.997], "mean_distance_from_an_empty_site_of_Zr_to_its_neighbours_less_any_that_has_left_its_site_Å": [2.319, 2.335, 2.353, 2.37, 2.387]}, "barrier_eV": [2.898, 2.832, 2.717, 2.597, 2.472]}, "uniaxial_stress_along_[1 0 0]_unless_another_is_named": {"strain_%": [-1.0, 0.0, 1.0], "stress_GPa": [-5.77, 0.0, 5.15], "volume_change_per_unit_strain": 0.68, "lowest_form": {"direction": ["[0 0 1]", null, "[1 0 0]"], "mean_distance_from_Ni_to_its_3_nearest_N_Å": [1.995, 1.989, 1.995], "mean_distance_from_an_empty_site_of_Zr_to_its_neighbours_Å": [2.348, 2.351, 2.362]}, "saddle": {"direction": ["[1 0 0]", null, "[0 0 1]"], "mean_distance_from_Ni_to_its_3_nearest_N_Å": [1.981, 1.974, 1.978], "mean_distance_from_an_empty_site_of_Zr_to_its_neighbours_less_any_that_has_left_its_site_Å": [2.345, 2.353, 2.361]}, "barrier_eV": [2.778, 2.717, 2.653]}}, "run_times": ["PBEsol relaxation and search for lower states of the perfect supercell, in the DFT code (128 atoms): 78 s on 32 vCPUs (AMD EPYC).", "PBEsol relaxation and search for lower states, in the DFT code (127 atoms): 1,028 s on 32 vCPUs (Intel Xeon).", "PBEsol relaxations and searches for lower states under strain of the perfect supercell, in the DFT code, 6 runs (128 atoms): 150 to 630 s each on 32 vCPUs (AMD EPYC, Intel Xeon).", "PBEsol relaxations and searches for lower states under strain, in the DFT code, 3 runs (127 atoms): 1,004 to 3,471 s each on 32 vCPUs (AMD EPYC, Intel Xeon).", "PBEsol saddle search, in the DFT code (127 atoms): 431 s on 32 vCPUs (AMD EPYC).", "PBEsol saddle search and search for lower states, in the DFT code, in which at least one calculation stopped for want of memory (127 atoms): 576 s on 32 vCPUs (AMD EPYC).", "PBEsol saddle search and search for lower states, in the DFT code (127 atoms): 816 s on 32 vCPUs (AMD EPYC).", "PBEsol saddle searches and searches for lower states under strain, in the DFT code, in which at least one calculation stopped for want of memory, 3 runs (127 atoms): 671 to 1,541 s each on 32 vCPUs (AMD EPYC, AMD EPYC 9755, Intel Xeon).", "PBEsol saddle searches and searches for lower states under strain, in the DFT code, 3 runs (127 atoms): 1,876 to 5,267 s each on 32 vCPUs (AMD EPYC, Intel Xeon).", "r²SCAN relaxation and search for lower states of the perfect supercell, in the DFT code (128 atoms): 92 s on 32 vCPUs (AMD EPYC).", "r²SCAN relaxation and search for lower states, in the DFT code (127 atoms): 1,114 s on 32 vCPUs (AMD EPYC 9755).", "r²SCAN saddle search and search for lower states, in the DFT code, in which at least one calculation stopped for want of memory (127 atoms): 2,386 s on 32 vCPUs (AMD EPYC 9755).", "r²SCAN saddle search and search for lower states, in the DFT code (127 atoms): 1,144 s on 32 vCPUs (AMD EPYC).", "RPBE relaxation and search for lower states of the perfect supercell, in the DFT code (128 atoms): 78 s on 32 vCPUs (Intel Xeon).", "RPBE relaxation and search for lower states, in the DFT code (127 atoms): 749 s on 32 vCPUs (AMD EPYC 9755).", "RPBE saddle search and search for lower states, in the DFT code (127 atoms): 1,165 s on 32 vCPUs (AMD EPYC 9755)."]}